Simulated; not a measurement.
{"formula": "Zn1.8Mg0.2PN3", "space_group": "Cmc2_1", "property": "random alloy", "of": {"alloy": "(Zn1-xMgx)2PN3", "x": 0.1}, "method": {"name": "r²SCAN on a special quasirandom cell of 120 atoms, at 0 K and without the entropy of mixing; the gap is HSE06's without spin–orbit coupling, self-consistent on one k-point, plus what a dense mesh adds in the end members, and with degenerate band edges averaged", "program": "The DFT code, and icet 4.0 for the arrangement", "known_error": "In our tests on crystals other than halides to which it gave 4 to 6 eV, HSE06 missed 14 measured band gaps by 0.4 eV on average, nearly always too narrow, and 28 edges of absorption by as much, either way."}, "notes": ["In our tests two codes' mixing energies differed by up to 1.3 meV per atom, which here would be 0.04 eV in the interaction parameter.", "The cell holds only 4 Mg atoms, so it is a rough stand-in for a random alloy, above all for the bowing.", "The distances are means over each shared site's 4 nearest atoms.", "The formation energy is relative to hcp Zn, hcp Mg, black P (measured enthalpies usually start from red P or else from white P, which lies higher) and N₂ molecules.", "Coordinates of k are in the reciprocal axes of the conventional cell."], "values": {"band_gap_eV": 4.27, "band_gap_with_spin_orbit_eV": 4.27, "gap_type": "indirect", "valence_top_at": "near k = (1, 0.32, 0)", "conduction_bottom_at": "Γ", "least_direct_gap_at_the_points_calculated_eV": 5.13, "bowing_at_this_x_eV": 0.16, "end_members_gaps_in_this_structure_eV": {"Zn2PN3": 4.17, "Mg2PN3": 5.07}, "mixing_energy_meV_per_atom": 0.2, "interaction_parameter_eV_per_shared_site": 0.006, "formation_energy_eV_per_atom": -0.604, "density_g_per_cm3": 5.16, "volume_Å3_per_atom": 10.48, "volume_above_vegards_law_percent": 0.0, "mean_nearest_neighbour_distances_Å": {"Zn–N": 2.04, "Mg–N": 2.06}}, "structure": {"cell": {"a": 9.362, "b": 5.463, "c": 4.918}, "sites": [[{"Zn": 0.9, "Mg": 0.1}, "8b", 0.1649, 0.1599, 0], ["P", "4a", 0, 0.3399, 0.4892], ["N", "4a", 0, 0.3818, 0.8361], ["N", "8b", 0.1441, 0.196, 0.4071]], "relaxed_in": "r²SCAN", "starting_structure": "one between the relaxed Zn2PN3 and Mg2PN3, both begun in the structure of Zn2PN3, which is a calculated one from the Materials Project"}, "ground_state": {"method": "r²SCAN", "program": "dft", "energy_above_hull_meV_per_atom": 0}, "notes_on_the_results": {"notes": ["The bowing is of the gap from near k = (1, 0.32, 0) to Γ, which is 4.17 eV in Zn2PN3 and 5.36 in Mg2PN3.", "The structure is the supercell's average, in Zn2PN3's symmetry, and the atoms lie up to 0.08 Å from its sites. A learned potential took the relaxation's first steps, and DFT finished it."]}, "run_times": {"this_property": ["r²SCAN single point, 2 runs (12 atoms): 10 s (72 k-points, spin-polarised) and 14 s (300 k-points) on 4 vCPUs (AMD EPYC).", "r²SCAN relaxation (12 atoms, 72 k-points, 6 steps): 11 s on 4 vCPUs (AMD EPYC).", "r²SCAN single point with band energies, 3 runs (12 atoms, 72 k-points): from 7 s (bands at 23 k-points) to 13 s (bands at 101 k-points) on 4 vCPUs (AMD EPYC), summing to 27 s.", "The learned potential PET-MAD, first guess at the structure, which DFT may not use (12 atoms): 20 s on 4 vCPUs (AMD EPYC).", "r²SCAN single point, 5 runs (12 atoms): from 9 s (72 k-points, spin-polarised) to 11 s (80 k-points) on 4 vCPUs (AMD EPYC), summing to 51 s.", "r²SCAN relaxation, 3 runs (12 atoms): from 7 s (48 k-points, 2 steps) to 11 s (48 k-points, 7 steps) on 4 vCPUs (AMD EPYC), summing to 28 s.", "r²SCAN relaxation (120 atoms, 2×2×2 k-mesh, 4 steps): 51 s on 16 vCPUs (AMD EPYC).", "r²SCAN single point with band energies, 5 runs (12 atoms): from 6 s (10 k-points, bands at 5 k-points) to 14 s (72 k-points, bands at 96 k-points) on 4 vCPUs (AMD EPYC), summing to 44 s.", "r²SCAN single point with band energies (120 atoms, 1 k-point, bands at 5 k-points): 31 s on 16 vCPUs (AMD EPYC).", "The learned potential PET-MAD, relaxations of the shaken end members, with the choice of their supercell (120 atoms): 58 s on 4 vCPUs (AMD EPYC).", "HSE06 single point with band energies, 4 runs (12 atoms, bands at 5 k-points): from 11 s (48 k-points) to 14 s (10 k-points) on 16 vCPUs (AMD EPYC), summing to 49 s.", "icet and the learned potential PET-MAD, search for a special quasirandom structure, and its relaxation to start DFT from (120 atoms): 63 s on 4 vCPUs (AMD EPYC).", "r²SCAN+SOC single point with band energies, 2 runs (12 atoms, 10 k-points, bands at 5 k-points): 12 to 13 s each on 4 vCPUs (AMD EPYC).", "HSE06 single point with unfolded bands (120 atoms, 1 k-point, bands at 4 k-points): 25 min on 16 vCPUs (AMD EPYC).", "Together these used 7.7 vCPU-hours.", "Its runs, timed or not, include those on its pure end members."]}}